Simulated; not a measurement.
{"subject": "Segregation of Cu in place of Si to the (211) twin boundary of WSi2 (C11b)", "series": ["Guests in place of Si at the (211) twin boundary of WSi2 (C11b), in which the guest changes", "Cu in place of Si at the grain boundaries of WSi2 (C11b), in which the boundary changes"], "method": "Plane-wave PAW r²SCAN, at a cutoff of 450 eV, with no spin–orbit coupling, zero-point energy or entropy. The periodic cell has 162 sites and one guest for every 0.85 nm² of the boundary, 8.4 Å from its images. Its size is fixed, and its second boundary, whose atoms are held, is 12.9 Å away. The learned potential PET-MAD proposed forms at the boundary from 47 starts. r²SCAN relaxed 6 of those forms, mostly the likeliest to be lowest. The perfect crystal, in a cell of 81 sites, was searched likewise. Throughout, the perfect crystal included, the guest replaces one Si atom. It may prefer another sort of site, which isn't compared here. A guest beside a vacancy wasn't tried, and a large one may lie lower there. Relaxations ran to 0.015 eV/Å, looser than the program's default, on 4 k-points with a Gaussian smearing of 0.25 eV. Each energy is a single point on 27 k-points, at a smearing of 0.15 eV, with a search for lower electronic states, extrapolated to no smearing. In those the program solves a few k-points and interpolates to the rest, which isn't its default, and the search's trials take a coarser mesh. The other cells' meshes are about as dense. The other methods are such single points on r²SCAN's lowest structures, scaled to their own volume of WSi2: PBEsol (360 eV, lengths × 0.9988) and RPBE (360 eV, lengths × 1.011). Neighbours are an element's atoms up to 1.25 times as far as its nearest. A segregation energy is a form's energy less that of the guest's lowest form in the perfect crystal, so a negative one means that the boundary binds it. The perfect crystal's lowest form was also relaxed in r²SCAN in a cell of 432 sites. That changes its lowest energy by -0.34 eV in r²SCAN, -0.28 eV in PBEsol and -0.27 eV in RPBE, and the segregation energies count from there. Whether the guest would dissolve or precipitate isn't tested.", "known_errors": "In our tests on 6 cases in conducting compounds, twice the area moved the lowest segregation energy by 0.03 eV on average (3% of the mean size, and at most 0.05 eV), and the change in the work of separation by 0.02 eV on average (2% of the mean size, and at most 0.03 eV). Harder searches on other potentials found a form over 0.05 eV lower, in the bulk or at the boundary, in 1 of 20 random cases, and on the faces in 1 of 20. The wider cells were of NiAl, RuAl and TiN, the searches were in those, ZrN and TaN, and neither had a silicide or an antisite. In MoSi2 and WSi2 a defect's energy can converge slowly with the cell's size. So a weak binding's sign may differ at a lower coverage. ", "lab_check": "Too few measurements could be compared to pass or fail our segregation energies in conducting compounds. Against the only one, a loosely measured free energy in NiAl, r²SCAN bound the guest too strongly, by 438% of the measured size.", "clean_boundary": {"method": "r²SCAN", "crystal": "C11b", "disorientation_deg": 42.16, "energy_J_m2": 1.596, "excess_volume_A": 0.22, "work_of_separation_J_m2": 3.33, "roomiest_hole_radius_A": 2.23, "roomiest_hole_radius_in_the_bulk_A": 1.74, "repeat_in_coincidence_cells": 1, "found_by": "A search of 1,173 trials on interatomic potentials, ranked by the learned PET-MAD, varied the grains' slide, the boundary's number of atoms and its repeat, at the crystal's composition. r²SCAN relaxed the lowest candidates, and this is the lowest of those that ended soundly, or the simplest that ties with it."}, "in_the_perfect_crystal": [{"form": "in place of Si", "r²SCAN": {"site_without_the_guest": {"neighbours": "9 Si at a mean 2.88 Å and 5 W at a mean 2.61 Å", "Voronoi_volume_A3": 13.4}, "guest_to_neighbours_A": {"Si": [2.51, 2.52, 2.52, 2.52, 2.52], "W": [2.65, 2.7, 2.7, 2.7, 2.7]}, "guest_Voronoi_volume_A3": 13.1, "largest_move_of_the_host_A": 0.1, "guest_Bader_charge_e": -0.18}}], "at_the_boundary": [{"form": "in place of Si, on the plane (the roomiest site)", "such_places_per_nm2": 3.51, "r²SCAN": {"site_without_the_guest": {"neighbours": "7 Si at a mean 2.82 Å and 6 W at a mean 2.87 Å", "Voronoi_volume_A3": 15.3}, "guest_to_neighbours_A": {"Si": [2.41, 2.63, 2.63, 2.65, 2.67], "W": [2.74, 2.75, 2.76, 2.82, 3.23, 3.25]}, "guest_Voronoi_volume_A3": 15.1, "largest_move_of_the_host_A": 0.12, "guest_Bader_charge_e": -0.01, "segregation_energy_eV": -0.43}}, {"form": "off its site, on the plane, with one Si site (the tightest) left empty 1.7 Å away", "such_places_per_nm2": 3.51, "r²SCAN": {"site_without_the_guest": {"neighbours": "5 Si at a mean 2.59 Å and 4 W at a mean 2.48 Å", "Voronoi_volume_A3": 13.2}, "guest_off_that_site_A": 1.68, "guest_to_neighbours_A": {"Si": [2.24, 2.24, 2.27, 2.27], "W": [2.6, 2.72, 2.72, 2.83, 2.83]}, "guest_Voronoi_volume_A3": 13.1, "largest_move_of_the_host_A": 0.19, "guest_Bader_charge_e": -0.7, "segregation_energy_eV": -0.3}}, {"form": "in place of Si, 1.2 Å from the plane", "such_places_per_nm2": 7.02, "r²SCAN": {"site_without_the_guest": {"neighbours": "5 Si at a mean 2.59 Å and 4 W at a mean 2.59 Å", "Voronoi_volume_A3": 13.9}, "guest_to_neighbours_A": {"Si": [2.31, 2.49, 2.5, 2.5, 2.51], "W": [2.62, 2.67, 2.71, 2.75]}, "guest_Voronoi_volume_A3": 13.5, "largest_move_of_the_host_A": 0.23, "guest_Bader_charge_e": -0.23, "segregation_energy_eV": -0.19}}, {"form": "in place of Si, 2.0 Å from the plane", "such_places_per_nm2": 7.02, "r²SCAN": {"site_without_the_guest": {"neighbours": "5 Si at a mean 2.57 Å and 5 W at a mean 2.61 Å", "Voronoi_volume_A3": 13.4}, "guest_to_neighbours_A": {"Si": [2.27, 2.46, 2.51, 2.58, 2.59], "W": [2.66, 2.69, 2.69, 2.73, 2.74]}, "guest_Voronoi_volume_A3": 13.3, "largest_move_of_the_host_A": 0.13, "guest_Bader_charge_e": -0.27, "segregation_energy_eV": -0.08}}, {"form": "in place of Si, 2.5 Å from the plane", "such_places_per_nm2": 7.02, "r²SCAN": {"site_without_the_guest": {"neighbours": "8 Si at a mean 2.84 Å and 5 W at a mean 2.64 Å", "Voronoi_volume_A3": 13.9}, "guest_to_neighbours_A": {"Si": [2.49, 2.5, 2.54, 2.62, 2.62, 2.99, 3.11], "W": [2.68, 2.69, 2.69, 2.77, 2.78]}, "guest_Voronoi_volume_A3": 13.7, "largest_move_of_the_host_A": 0.13, "guest_Bader_charge_e": -0.12, "segregation_energy_eV": 0.19}}, {"form": "in place of Si, 3.4 Å from the plane", "such_places_per_nm2": 7.02, "r²SCAN": {"site_without_the_guest": {"neighbours": "5 Si at a mean 2.58 Å and 5 W at a mean 2.60 Å", "Voronoi_volume_A3": 13.2}, "guest_to_neighbours_A": {"Si": [2.36, 2.49, 2.49, 2.5, 2.56], "W": [2.65, 2.68, 2.68, 2.69, 2.69]}, "guest_Voronoi_volume_A3": 12.9, "largest_move_of_the_host_A": 0.14, "guest_Bader_charge_e": -0.22, "segregation_energy_eV": 0.3}}], "lowest_form": {"segregation_energy_eV": {"r²SCAN": -0.43, "PBEsol": -0.3, "RPBE": -0.33}, "agreement": "The methods agree on the sign. In r²SCAN, PBEsol and RPBE the boundary binds the guest. They span 0.13 eV, or 30% of the largest."}, "cohesion": {"method": "The cell is parted at the weakest cut that was found for the clean boundary (others may be as weak) by 13 Å of vacuum, with a dipole correction, and relaxed. The change in the work of separation is the guest's energy on the faces less that in its lowest form at the boundary (Rice and Wang's measure), so a positive one strengthens it and a negative one embrittles it. This is ideal brittle parting, with no plasticity, and it matters only as far as the guest gathers there. r²SCAN relaxed 3 of the potential's forms on the faces.", "lab_check": "Too few measurements could be compared to pass or fail our changes to cohesion in conducting compounds. r²SCAN had the right sign for 0 of 2 guests that mechanical tests find to strengthen NiAl's boundaries, or for 2 of 2 with the guest left where the cut finds it. No other compound was checked.", "with_the_guest_in_its_lowest_form_on_or_just_under_either_face": {"form": "in place of Si, 0.8 Å beneath the outermost plane of a face that ends in Si, though open to the vacuum", "r²SCAN": {"site_without_the_guest": {"neighbours": "4 Si at a mean 2.55 Å and 4 W at a mean 2.62 Å"}, "guest_to_neighbours_A": {"Si": [2.45, 2.46, 2.51, 2.72], "W": [2.62, 2.69, 2.7, 2.85]}, "largest_move_of_the_host_A": 0.11, "guest_Bader_charge_e": -0.08, "change_in_work_function_eV": -0.02, "segregation_energy_eV": 0.16}, "change_in_work_of_separation_eV_per_guest": {"r²SCAN": 0.59, "PBEsol": 0.44, "RPBE": 0.45}, "at_this_coverage": {"r²SCAN": {"J_m2": 0.11, "percent_of_the_clean_work": 3.3}}, "agreement": "The methods agree on the sign. In r²SCAN, PBEsol and RPBE it raises the work of separation of the boundary. They span 0.15 eV, or 25% of the largest."}, "with_the_guest_left_where_that_cut_finds_it": "the same form"}, "structure": {"about": "The lowest form at the boundary, relaxed in r²SCAN, in Å, from the guest outwards. The boundary is normal to z.", "cell": [[9.336, 3.967, 0.0], [-2.873, 7.935, 0.0], [0.0, 0.0, 25.862]], "atoms": "Cu 0.00 0.00 0.00; Si 2.07 -1.23 -0.01; Si -1.78 -1.51 1.20; Si -1.78 -1.50 -1.22; Si 0.27 2.36 1.19; Si 0.28 2.36 -1.21; W -1.94 1.05 1.61; W -1.94 1.05 -1.63; W 2.45 1.27 -0.01; W 0.19 -2.82 -0.01; Si 0.96 -1.76 2.40; Si 0.96 -1.76 -2.42; W 1.01 0.79 2.96; W 1.01 0.79 -2.98; Si -1.13 -0.60 3.41; Si -1.13 -0.60 -3.43; Si 3.16 -0.33 1.94; Si 3.16 -0.33 -1.97; Si -2.83 2.68 -0.01; Si 2.09 3.92 -0.01; Si -1.17 1.94 3.86; W -1.15 -3.17 2.96; Si -1.17 1.94 -3.88; W -1.15 -3.17 -2.98; Si -4.03 -0.34 1.99; Si -2.17 -3.96 -0.01; Si -4.03 -0.34 -2.01; Si 3.12 2.20 2.42; Si -1.88 3.62 1.98; Si 3.12 2.20 -2.44; Si -1.88 3.62 -1.99; W 3.14 -2.94 1.54; W 3.14 -2.94 -1.56; Si 1.01 3.36 3.39; Si 1.02 3.37 -3.41; W -4.83 1.23 -0.01; Si 4.38 2.71 -0.01; Si 1.72 -0.88 4.82; W -4.01 -2.93 1.56; W -4.01 -2.93 -1.58; Si 1.72 -0.88 -4.84; Si -4.06 2.21 2.44; Si -4.06 2.21 -2.46; Si -3.31 -2.03 3.85; Si -3.31 -2.03 -3.87; W -3.32 0.54 4.36; W -3.32 0.54 -4.38; Si 5.34 -1.56 1.21; Si 5.34 -1.55 -1.23; Si -0.44 -2.29 5.26; Si -0.44 -2.29 -5.28; Si 1.71 1.67 5.25; W -0.44 0.27 5.76; Si 1.71 1.67 -5.27; W 1.72 -3.43 4.34; Si 3.86 -2.03 3.83; W 1.72 -3.43 -4.36; W -0.44 0.27 -5.79; Si 3.86 -2.03 -3.86; W 3.87 0.54 4.33; W 3.87 0.54 -4.35; W 3.16 4.76 2.95; W 3.17 4.76 -2.98; Si -3.29 -4.57 3.41; Si -3.28 -4.57 -3.43; Si -3.31 3.10 4.83; Si -3.31 3.10 -4.85; Si -2.59 -1.13 6.22; Si -0.44 2.84 6.22; Si -2.59 -1.12 -6.24; Si -0.44 2.84 -6.24; Si 3.87 3.09 4.82; Si 3.88 3.09 -4.85; Si -2.60 1.41 6.69; W -2.60 -3.69 5.76; Si -2.60 1.41 -6.71; W -2.60 -3.69 -5.79; W 1.71 4.24 5.76; W 1.71 4.24 -5.78; Si 2.43 -2.55 6.68; W 2.43 0.01 7.15; Si 2.43 -2.55 -6.70; W 2.44 0.01 -7.18; Si -5.48 1.67 5.26; Si 0.28 -1.38 7.65; Si -5.48 1.67 -5.28; Si 0.29 -1.38 -7.67; Si 4.59 -1.13 6.21; Si 4.59 -1.13 -6.24; Si 0.27 1.16 8.08; W 0.28 -3.95 7.16; Si 0.27 1.16 -8.10; W 0.28 -3.95 -7.18; Si 4.58 1.41 6.68; Si 4.58 1.41 -6.70; Si 2.44 2.59 7.65; Si 2.44 2.59 -7.67; W -4.75 0.01 7.16; W -4.75 0.01 -7.18; Si -1.88 -2.81 8.08; Si -1.88 -2.81 -8.10; W -1.88 -0.25 8.58; W -1.88 -0.25 -8.60; W 0.28 3.71 8.58; W 0.28 3.71 -8.60; Si -1.87 -5.35 7.65; Si -1.87 2.32 9.06; Si -1.87 -5.35 -7.67; Si -1.87 2.32 -9.08; Si 3.15 -1.65 9.06; Si 3.16 -1.65 -9.08; Si 2.42 5.13 8.08; Si 2.42 5.13 -8.10; W 0.98 -0.51 9.97; Si 0.97 -3.08 9.49; Si 3.12 0.89 9.49; Si -4.03 -1.65 9.06; W 0.98 -0.51 -9.99; Si 0.97 -3.08 -9.52; Si 3.13 0.89 -9.52; Si -4.03 -1.65 -9.08; W 5.30 -0.25 8.58; W 5.30 -0.25 -8.60; Si -4.06 0.89 9.49; Si -4.06 0.89 -9.52; Si -1.13 -1.92 10.47; Si 1.03 2.05 10.47; Si -1.13 -1.92 -10.49; Si 1.03 2.05 -10.49; W -1.17 -4.48 9.97; W 3.14 3.46 9.96; Si -1.15 0.62 10.93; W -1.17 -4.48 -9.99; W 3.14 3.46 -9.99; Si -1.15 0.62 -10.95; W -3.30 -0.74 11.35; W -1.15 3.22 11.35; W -3.30 -0.74 -11.37; W -1.15 3.22 -11.37; Si -3.30 -3.34 10.93; Si 1.01 4.59 10.93; Si -3.30 -3.34 -10.95; Si 1.01 4.59 -10.95; W 3.88 -0.74 11.35; Si 1.69 -2.13 11.71; W 3.88 -0.74 -11.37; Si 1.69 -2.13 -11.73; Si 6.05 -1.92 10.47; Si 6.05 -1.92 -10.49; Si -3.33 1.84 11.71; Si -3.33 1.84 -11.73; Si 3.85 1.84 11.71; Si 3.85 1.84 -11.73; W -0.36 -0.94 12.92; Si -0.19 1.56 12.92; Si 2.04 0.29 12.92; Si -2.34 -2.41 12.92; W 1.79 3.03 12.92; Si -0.11 -3.68 12.92; Si -5.14 0.29 12.92; Si 4.84 -2.41 12.92; W -2.52 -4.91 12.92"}, "run_times": ["relaxations with the learned potential PET-MAD, which propose the guest's sites, 3 runs (81 to 162 atoms): 65 to 218 s each on 16 vCPUs (AMD EPYC).", "r²SCAN relaxation, 16 runs (81 to 162 atoms): 51 to 997 s each on 8 vCPUs (AMD EPYC, Intel Xeon).", "r²SCAN single point, with a search for lower electronic states, in the DFT code, 4 runs (81 atoms): 245 to 402 s each on 8 vCPUs (AMD EPYC, Intel Xeon).", "PBEsol stresses of the perfect crystal, for its lattice, in the DFT code (3 atoms): 22 s on 16 vCPUs (AMD EPYC).", "PBEsol single point, with a search for lower electronic states, in the DFT code, 4 runs (81 atoms): 102 to 140 s each on 8 vCPUs (AMD EPYC).", "RPBE stresses of the perfect crystal, for its lattice, in the DFT code (3 atoms): 25 s on 16 vCPUs (AMD EPYC).", "RPBE single point, with a search for lower electronic states, in the DFT code, 4 runs (81 atoms): 116 to 335 s each on 8 vCPUs (AMD EPYC, Intel Xeon, Intel Xeon Platinum 8259CL).", "r²SCAN single point, with a search for lower electronic states, in the DFT code, 10 runs (162 atoms): 377 to 2,697 s each on 16 vCPUs (AMD EPYC, AMD EPYC 9755, Intel Xeon).", "PBEsol single point, with a search for lower electronic states, in the DFT code, 3 runs (162 atoms): 329 to 412 s each on 16 vCPUs (AMD EPYC, Intel Xeon).", "RPBE single point, with a search for lower electronic states, in the DFT code, 3 runs (162 atoms): 207 to 658 s each on 16 vCPUs (AMD EPYC, Intel Xeon).", "PBEsol single point, with a search for lower electronic states, in the DFT code, 3 runs (162 to 432 atoms): 25 to 33 s each on one H100.", "RPBE single point, with a search for lower electronic states, in the DFT code, 3 runs (162 to 432 atoms): 25 to 37 s each on one H100.", "r²SCAN relaxation (432 atoms): 16 s on one H100.", "r²SCAN single point, with a search for lower electronic states, in the DFT code, 2 runs (432 atoms): 49 to 64 s each on one H100."]}